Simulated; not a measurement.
{"formula": "Lu5Pd2In4", "space_group": "Pbam", "property": "orbital make-up of the electronic states", "method": {"name": "r²SCAN, with Löwdin's projections of the states", "program": "our DFT code", "known_error": "In our tests on 61 crystals, our DFT code and VASP agreed within 0.05 eV on a centre and 1 point on a share nine times in ten, but another choice of orbitals often changes a share by 10 to 60% of itself, and typically moves a centre by 0.1 eV, or by 0.3 for an early metal's d and 0.7 for a metal's p."}, "notes": ["Our DFT code projects the states on free atoms' orbitals, made orthogonal by Löwdin's method, and our own script averages over energy, so counts and shares are approximate.", "A shell's centre is the mean energy of the middle 80% of its filled states, over all its element's atoms, and its marks are the means around their 10% and 90% points. Its count includes its share of the bonds, so a formally empty shell has one too.", "Energies are from the Fermi level, and states are counted down to −12 eV, or −17 for Lu 5d, In 5s and In 5p. A shell may have gaps between its marks, so its centre is a mean and needn't be a level. Weight in a distant band can pull a mark far out, and the centre too.", "Densities of states are of both spins, and are converged to about 5%, except beside narrow peaks and in dips. Those at the Fermi level are averaged over about 0.1 eV, so beside a steep edge they take in its tail.", "The rest of the states lies in shells that aren't named, such as most elements' outer s, or in no orbital, as between the atoms. Most metals' empty p shells aren't projected on, so their neighbours' counts and shares take in part of that weight.", "The d shell of Lu is wide enough to take in part of the neighbours' states, so its weight in the filled states and at the Fermi level can be too high.", "r²SCAN puts Lu's filled 4f levels too high, so their centre is too shallow.", "These states are calculated without spin–orbit coupling, which would split In 5p and Lu 4f."], "structure": {"cell": {"a": 7.915, "b": 17.894, "c": 3.553}, "sites": [["Lu", "2a", 0, 0, 0], ["Lu", "4g", 0.1192, 0.4172, 0], ["Lu", "4g", 0.2449, 0.2195, 0], ["Pd", "4h", 0.0299, 0.3044, 0.5], ["In", "4h", 0.0765, 0.8508, 0.5], ["In", "4h", 0.208, 0.5673, 0.5]], "relaxed_in": "r²SCAN", "starting_structure": "a calculated one from the Materials Project"}, "values": {"filled_shells": {"Lu 5d": {"electrons_per_atom": 2.1, "centre_eV": -2.47, "lower_mark_eV": -5.9, "upper_mark_eV": -0.4}, "Lu 4f": {"electrons_per_atom": 14.0, "centre_eV": -5.33, "lower_mark_eV": -5.5, "upper_mark_eV": -5.3}, "Pd 4d": {"electrons_per_atom": 9.2, "centre_eV": -3.8, "lower_mark_eV": -4.6, "upper_mark_eV": -2.8}, "In 5s": {"electrons_per_atom": 1.1, "centre_eV": -5.97, "lower_mark_eV": -7.9, "upper_mark_eV": -2.5}, "In 5p": {"electrons_per_atom": 2.3, "centre_eV": -2.5, "lower_mark_eV": -5.8, "upper_mark_eV": -0.6}}, "states_at_the_fermi_level_per_eV_per_atom": 0.5, "mean_states_per_eV_per_atom_in_ranges_from_the_fermi_level": {"−1.5 to 0 eV": 0.5, "−0.3 to 0 eV": 0.42, "0 to 0.3 eV": 0.51, "0 to 1.5 eV": 0.54}, "shares_at_the_fermi_level_percent": {"Lu 5d": 59, "In 5p": 25, "Pd 4d": 4, "In 5s": 2, "the rest": 10}, "states_at_the_fermi_level_per_eV_per_atom_of_its_element": {"Lu 5d": 0.64, "Lu 4f": 0.002, "Pd 4d": 0.11, "In 5s": 0.033, "In 5p": 0.34}}, "ground_state": {"method": "r²SCAN", "program": "our DFT code", "energy_above_hull_meV_per_atom": 0, "magnetic_order": "none"}, "notes_on_the_results": {"notes": ["Within 1.5 eV of the Fermi level the density of states, per eV and atom and averaged over about 0.1 eV, is highest (0.79) at the upper end of that range. Within 1.5 eV of the Fermi level it is lowest (0.40) at −0.20 eV."]}, "run_times": {"this_property": ["Our DFT code, r²SCAN single point with density of states (22 atoms, 150 k-points, 684-point k-mesh for the density of states): 2.8 min on 16 vCPUs (AMD EPYC)."]}}